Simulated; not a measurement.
{"formula": "C14H12F2N2O3", "space_group": "P-1", "property": "spin–orbit splittings at the band edges", "method": {"name": "r²SCAN with spin–orbit coupling", "program": "dft", "known_error": "In our tests on 11 semiconductors with no atom heavier than tellurium, r²SCAN's split-off energies were typically 5% under the measured ones (in Carrier and Wei, arXiv:cond-mat/0403409), while its gaps are usually too narrow, and its spin splittings have had only one test against measurement (Sakano et al., arXiv:1205.3005)."}, "notes": ["The bands, and so the gap, were made self-consistent with spin–orbit coupling, with no atom moved.", "The crystal has an inversion, which with time reversal keeps every level twofold, so no band's spins are split.", "Coordinates of k are in the reciprocal axes of the conventional cell.", "The remaining notes are on the crystal's structure and ground state.", "In a crystal of molecules, the gap in r²SCAN+rVV10 was typically 35 to 45% narrower than by G₀W₀ in our tests."], "structure": {"cell": {"a": 6.542, "b": 9.35, "c": 11.635, "alpha": 66.03, "beta": 84.68, "gamma": 76.06}, "sites": [["C", "2i", 0.0143, 0.1773, 0.1053], ["C", "2i", 0.0548, 0.0846, 0.8032], ["C", "2i", 0.0738, 0.0186, 0.187], ["C", "2i", 0.1674, 0.7633, 0.9673], ["C", "2i", 0.2393, 0.0268, 0.8738], ["C", "2i", 0.2685, 0.2928, 0.4623], ["C", "2i", 0.2843, 0.4506, 0.7978], ["C", "2i", 0.2959, 0.8664, 0.9558], ["C", "2i", 0.3247, 0.2313, 0.3719], ["C", "2i", 0.3127, 0.8147, 0.5729], ["C", "2i", 0.3722, 0.7509, 0.4826], ["C", "2i", 0.4145, 0.3044, 0.5365], ["C", "2i", 0.4392, 0.3867, 0.7112], ["C", "2i", 0.4622, 0.8238, 0.6457], ["H", "2i", 0.0057, 0.2105, 0.7429], ["H", "2i", 0.0955, 0.5619, 0.1131], ["H", "2i", 0.2198, 0.9763, 0.2396], ["H", "2i", 0.1465, 0.8566, 0.5869], ["H", "2i", 0.177, 0.4115, 0.6253], ["H", "2i", 0.2026, 0.229, 0.3162], ["H", "2i", 0.2539, 0.5286, 0.9947], ["H", "2i", 0.2562, 0.7401, 0.4283], ["H", "2i", 0.3553, 0.5713, 0.1017], ["H", "2i", 0.3398, 0.1071, 0.8659], ["H", "2i", 0.4388, 0.8194, 1.0117], ["H", "2i", 0.4136, 0.873, 0.7162], ["O", "2i", 0.0924, 0.4698, 0.7804], ["O", "2i", 0.3697, 0.4712, 0.8803], ["O", "2i", 0.3699, 0.6493, 0.2723], ["N", "2i", 0.2191, 0.5956, 0.0507], ["N", "2i", 0.3353, 0.3707, 0.6235], ["F", "2i", 0.0622, 0.3454, 0.4827], ["F", "2i", 0.1383, 0.2793, 0.0924]], "relaxed_in": "r²SCAN+rVV10", "starting_structure": "a measured one from the Crystallography Open Database"}, "values": {"r²SCAN_gap_without_the_coupling_eV": 3.32, "r²SCAN_gap_with_the_coupling_eV": 3.32, "valence_top_at": "zone-boundary point k = (0, 0.5, 0.5)", "conduction_bottom_at": "near k = (0.33, 0.42, 0.58)", "valence_spin_splitting_meV": 0, "valence_spin_splitting_coefficient_α_eV_Å": 0, "conduction_spin_splitting_meV": 0, "conduction_spin_splitting_coefficient_α_eV_Å": 0}, "ground_state": {"method": "r²SCAN+rVV10", "program": "dft", "energy_above_hull_meV_per_atom": 252, "magnetic_order": "none"}, "notes_on_the_results": {"notes": ["Without the coupling, neither edge is a threefold level that lies clear of the other bands, so no split-off energy is given.", "The remaining notes are on the crystal's structure and ground state.", "Its volume ends 8% smaller than in the measured structure from which it began. The calculation leaves out thermal and zero-point expansion."]}, "run_times": {"this_property": ["r²SCAN single point, 2 runs (66 atoms): 7 s (24 k-points) and 43 s (72 k-points) on 16 vCPUs.", "r²SCAN single point with band energies, 2 runs (66 atoms, 24 k-points): 20 s (bands at 104 k-points) and 54 s (bands at 60 k-points) on 16 vCPUs.", "r²SCAN+SOC single point with band energies (66 atoms, 24 k-points, with a search for the band edges over many further k-points): 80 s on 16 vCPUs (Intel Xeon).", "Together these used 54 vCPU-minutes."]}}